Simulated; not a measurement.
{"material": "amorphous Y₀.₆Zn₀.₄O₁.₃ on InAs", "family": "amorphous insulators on silicon, germanium and other cubic channels", "design": {"channel": "InAs", "host": "Y", "guest": "Zn", "share": 0.4, "nitrogen": 0}, "what": "one periodic stack of amorphous Y₀.₆Zn₀.₄O₁.₃ and InAs(001), with two interfaces", "formula": "In48Y42Zn28As40O103", "method": "A stack is periodic, with two abrupt interfaces on InAs(001), and has no native oxide, interlayer, hydrogen or fixed charge. Both of the channel's faces end in In. The insulator has just enough extra anions to take the electrons of the faces' cut bonds. The insulator was melted and quenched between the faces by the learned potential PET-MAD, with every mass set to 25 u, under restraints that keep the channel whole, its back bonds free of anions, the anions apart and the film unpolarised. Then r²SCAN relaxed it for up to about eight steps at one k-point, with the channel's inner planes held, and lined up the two sides by the potentials at their atoms. The insulator's edges are medians over 6 cells of the glass alone, which PET-MAD quenched and r²SCAN relaxed. They are from PBE0 with 1/ε∞ of exact exchange, in one snapshot of PET-MAD's zero-point and 300 K vibrations. The channel's edges are HSE06's at r²SCAN's lattice, with the valence edge raised as spin–orbit coupling raises r²SCAN's. The code is our DFT code, but for the channel's lattice and spin–orbit shift and the glass's ε∞, which are VASP's.", "check_against_measurements": {"summary": "This method failed its check, against internal photoemission from one group on 12 channels and photoemission from seven groups on silicon. Between channels, a change in the insulator's conduction edge over the channel's valence edge was 0.68 eV off (root mean square), where 0.5 was allowed and predicting no change gives 0.70. A change of insulator was 0.69 eV off for electrons, against 0.64, and 0.87 for holes, against 0.92. Without silica, both were about twice as far off as predicting no change. Against internal photoemission, the conduction edges of insulators other than silica lay 0.5 eV too low on silicon, on average, and 0.5 eV too high on germanium. Barriers for holes were 0.7 eV too high on average, and Al₂O₃'s and HfO₂'s on silicon 0.9 to 2.3 eV too high. Nine of the alloy channels weren't compared, SiGe among them. The channel's gap, which the barrier for electrons subtracts, is unchecked, as are the density, the permittivity and the bonds.", "properties": {}}, "caveats": ["The potential feels no long-range field, and it sets where the ions near the interface end up, and so the interface's dipole. Melting eight pairs again in r²SCAN moved their mean barriers by up to 0.7 eV, and the standard errors leave that out.", "A stack has a gap if r²SCAN gives it over 0.3 eV at its one k-point. The others are averaged in, and the mean is unsound if they are the majority.", "By our own rule, a cell is partly crystallised if its cations' strongest Bragg peak is over half a perfect crystal's. Glassy ones have 0.15 to 0.4 of it, and some lie between.", "The hybrid's gaps of these glasses can miss those of real films by about 2 eV either way. Silica's is 9.9 eV against a measured 8.9 (Afanas'ev and Stesmans, 2000)."], "this_stack": {"electron_barrier_ev": 1.974, "hole_barrier_ev": 2.561, "r2scan_gap_at_one_k_point_ev": 1.232}, "mean_of_all_stacks": {"electron_barrier_ev": 2.36, "hole_barrier_ev": 2.172, "percent_with_a_gap": 100.0}, "partly_crystallised": false, "strongest_bragg_peak_of_the_cations": 0.197, "mean_atom_of_the_channel_faces": {"bonds_to_insulator_anions": 2.312, "bonds_to_insulator_cations": 0.312, "bonds_along_the_face": 0.0, "share_with_under_four_bonds": 0.0}, "largest_force_left_ev_angstrom": 0.423, "quench_ps": 14.1, "structure_from_learned_potential": {"lattice_angstrom": [[12.219, 0.0, 0.0], [0.0, 12.219, 0.0], [0.0, 0.0, 33.778]], "sites_fractional": [["In", 0.0134, 0.0366, 0.4516], ["In", 0.2665, 0.2347, 0.4453], ["In", 0.9988, 0.5035, 0.4505], ["In", 0.329, 0.7779, 0.4711], ["In", 0.5314, 0.9931, 0.4647], ["In", 0.7341, 0.237, 0.4508], ["In", 0.5151, 0.4989, 0.4601], ["In", 0.7273, 0.7231, 0.4397], ["As", 0.133, 0.3778, 0.4106], ["As", 0.3958, 0.1102, 0.4066], ["As", 0.1219, 0.8669, 0.4205], ["As", 0.38, 0.6271, 0.4161], ["As", 0.6229, 0.3787, 0.4078], ["As", 0.8744, 0.1349, 0.4054], ["As", 0.6199, 0.8787, 0.4054], ["As", 0.879, 0.6189, 0.4008], ["In", 0.0049, 0.2571, 0.3612], ["In", 0.2493, 0.9993, 0.3652], ["In", 0.006, 0.7592, 0.3636], ["In", 0.2537, 0.5081, 0.3638], ["In", 0.4999, 0.2505, 0.3618], ["In", 0.7507, 0.001, 0.3611], ["In", 0.496, 0.7473, 0.3624], ["In", 0.7469, 0.4959, 0.3602], ["As", 0.125, 0.125, 0.3165], ["As", 0.375, 0.375, 0.3165], ["As", 0.125, 0.625, 0.3165], ["As", 0.375, 0.875, 0.3165], ["As", 0.625, 0.125, 0.3165], ["As", 0.875, 0.375, 0.3165], ["As", 0.625, 0.625, 0.3165], ["As", 0.875, 0.875, 0.3165], ["In", 0.0, 0.0, 0.2713], ["In", 0.25, 0.25, 0.2713], ["In", 0.0, 0.5, 0.2713], ["In", 0.25, 0.75, 0.2713], ["In", 0.5, 0.0, 0.2713], ["In", 0.75, 0.25, 0.2713], ["In", 0.5, 0.5, 0.2713], ["In", 0.75, 0.75, 0.2713], ["As", 0.125, 0.375, 0.2261], ["As", 0.375, 0.125, 0.2261], ["As", 0.125, 0.875, 0.2261], ["As", 0.375, 0.625, 0.2261], ["As", 0.625, 0.375, 0.2261], ["As", 0.875, 0.125, 0.2261], ["As", 0.625, 0.875, 0.2261], ["As", 0.875, 0.625, 0.2261], ["In", 0.0, 0.25, 0.1809], ["In", 0.25, 0.0, 0.1809], ["In", 0.0, 0.75, 0.1809], ["In", 0.25, 0.5, 0.1809], ["In", 0.5, 0.25, 0.1809], ["In", 0.75, 0.0, 0.1809], ["In", 0.5, 0.75, 0.1809], ["In", 0.75, 0.5, 0.1809], ["As", 0.125, 0.125, 0.1356], ["As", 0.375, 0.375, 0.1356], ["As", 0.125, 0.625, 0.1356], ["As", 0.375, 0.875, 0.1356], ["As", 0.625, 0.125, 0.1356], ["As", 0.875, 0.375, 0.1356], ["As", 0.625, 0.625, 0.1356], ["As", 0.875, 0.875, 0.1356], ["In", 0.9999, 0.0003, 0.0912], ["In", 0.2584, 0.2442, 0.0903], ["In", 0.0043, 0.4962, 0.0908], ["In", 0.2561, 0.7434, 0.0902], ["In", 0.5103, 0.9923, 0.0878], ["In", 0.7535, 0.2469, 0.0917], ["In", 0.5024, 0.4993, 0.0894], ["In", 0.7424, 0.757, 0.0879], ["As", 0.142, 0.3762, 0.0439], ["As", 0.3967, 0.1317, 0.0444], ["As", 0.1349, 0.8804, 0.0492], ["As", 0.3813, 0.6234, 0.0404], ["As", 0.6463, 0.3864, 0.0474], ["As", 0.8802, 0.1279, 0.0448], ["As", 0.6284, 0.8787, 0.0318], ["As", 0.8822, 0.6325, 0.0495], ["In", 0.0036, 0.2648, 0.0021], ["In", 0.271, 0.9975, 0.0047], ["In", 0.0233, 0.7452, 0.004], ["In", 0.2487, 0.5098, 0.9926], ["In", 0.5399, 0.2548, 0.0019], ["In", 0.7636, 0.0282, 0.9889], ["In", 0.4761, 0.7589, 0.9873], ["In", 0.7852, 0.5003, 0.9991], ["O", 0.6556, 0.1566, 0.9679], ["O", 0.3892, 0.0805, 0.7373], ["Y", 0.0987, 0.6146, 0.672], ["Y", 0.1563, 0.834, 0.8564], ["O", 0.0342, 0.6334, 0.4907], ["Zn", 0.4345, 0.3974, 0.7519], ["O", 0.8491, 0.0582, 0.5763], ["Y", 0.2988, 0.2402, 0.9443], ["O", 0.338, 0.868, 0.9688], ["O", 0.13, 0.0975, 0.55], ["O", 0.1404, 0.1394, 0.4712], ["O", 0.0631, 0.6164, 0.5817], ["Y", 0.5457, 0.236, 0.5214], ["Y", 0.9161, 0.8028, 0.9177], ["O", 0.0756, 0.4377, 0.6563], ["O", 0.7557, 0.8881, 0.8691], ["O", 0.4721, 0.0663, 0.5277], ["Zn", 0.1256, 0.0343, 0.6905], ["Y", 0.0132, 0.291, 0.6956], ["Y", 0.1663, 0.5121, 0.7791], ["O", 0.504, 0.9122, 0.899], ["Zn", 0.6048, 0.9312, 0.8559], ["Zn", 0.9604, 0.8998, 0.6527], ["Zn", 0.0677, 0.7894, 0.4925], ["O", 0.1982, 0.4541, 0.9346], ["O", 0.6804, 0.3956, 0.603], ["O", 0.9142, 0.0513, 0.5022], ["Zn", 0.2107, 0.7726, 0.9463], ["O", 0.1846, 0.1162, 0.9714], ["O", 0.2124, 0.7511, 0.5191], ["O", 0.7704, 0.5895, 0.5497], ["Zn", 0.3486, 0.7151, 0.556], ["O", 0.2665, 0.5684, 0.6703], ["Y", 0.1773, 0.1264, 0.6118], ["O", 0.0317, 0.1294, 0.8764], ["Y", 0.4739, 0.0817, 0.7951], ["O", 0.1468, 0.6435, 0.978], ["Y", 0.2581, 0.2184, 0.7448], ["Zn", 0.5036, 0.9067, 0.5411], ["Zn", 0.4831, 0.0817, 0.5905], ["Y", 0.6349, 0.7086, 0.5322], ["O", 0.0889, 0.6595, 0.896], ["O", 0.5103, 0.3687, 0.8], ["Zn", 0.7213, 0.0304, 0.7862], ["O", 0.7524, 0.802, 0.578], ["O", 0.8776, 0.2341, 0.6532], ["O", 0.4007, 0.8024, 0.7487], ["O", 0.0678, 0.971, 0.6154], ["O", 0.8795, 0.4635, 0.4912], ["O", 0.9786, 0.529, 0.8043], ["Zn", 0.7574, 0.744, 0.8539], ["O", 0.9879, 0.9664, 0.7033], ["Y", 0.9795, 0.02, 0.7651], ["O", 0.4409, 0.3492, 0.963], ["Y", 0.2549, 0.5805, 0.878], ["O", 0.9244, 0.4126, 0.9775], ["O", 0.1561, 0.3671, 0.7326], ["O", 0.9969, 0.8535, 0.5405], ["O", 0.2438, 0.2387, 0.8834], ["O", 0.8106, 0.9187, 0.7588], ["O", 0.3227, 0.0436, 0.5931], ["O", 0.7549, 0.1973, 0.8857], ["Y", 0.0531, 0.4313, 0.5905], ["O", 0.9355, 0.4152, 0.889], ["O", 0.9153, 0.6687, 0.9609], ["O", 0.549, 0.5136, 0.6603], ["O", 0.6356, 0.9037, 0.5084], ["Zn", 0.5106, 0.1105, 0.7011], ["Y", 0.5394, 0.3366, 0.6409], ["Zn", 0.921, 0.2448, 0.7969], ["Zn", 0.7855, 0.914, 0.7044], ["O", 0.8588, 0.0877, 0.8104], ["O", 0.1201, 0.939, 0.8025], ["O", 0.0737, 0.2376, 0.8106], ["O", 0.9526, 0.2995, 0.5523], ["Y", 0.6853, 0.5794, 0.6993], ["Y", 0.406, 0.6063, 0.6296], ["O", 0.7324, 0.262, 0.5155], ["O", 0.186, 0.2972, 0.5905], ["O", 0.3494, 0.5248, 0.7698], ["Y", 0.0827, 0.3142, 0.8681], ["O", 0.5958, 0.1491, 0.4662], ["O", 0.7038, 0.4364, 0.9495], ["O", 0.6252, 0.6214, 0.4746], ["O", 0.5248, 0.9288, 0.5963], ["Y", 0.8653, 0.0472, 0.8725], ["Y", 0.5465, 0.5525, 0.82], ["O", 0.2451, 0.9343, 0.6849], ["O", 0.8619, 0.9762, 0.9412], ["O", 0.3276, 0.1976, 0.8054], ["O", 0.286, 0.774, 0.6046], ["Y", 0.6386, 0.8196, 0.6325], ["O", 0.5137, 0.9741, 0.6746], ["Zn", 0.0241, 0.6328, 0.8445], ["Y", 0.8282, 0.3099, 0.9289], ["Y", 0.1091, 0.2591, 0.5224], ["Zn", 0.8573, 0.1733, 0.5361], ["Zn", 0.8068, 0.378, 0.6415], ["O", 0.5088, 0.2321, 0.5861], ["O", 0.348, 0.9578, 0.811], ["Zn", 0.8365, 0.0967, 0.6319], ["O", 0.9653, 0.2011, 0.9478], ["O", 0.6577, 0.4511, 0.8611], ["O", 0.4046, 0.1054, 0.9376], ["Y", 0.2648, 0.9359, 0.7517], ["O", 0.7709, 0.4173, 0.6969], ["O", 0.1559, 0.4324, 0.5296], ["O", 0.1539, 0.194, 0.6738], ["Y", 0.1145, 0.7952, 0.5884], ["O", 0.1506, 0.0815, 0.7474], ["Y", 0.3699, 0.9044, 0.6391], ["Zn", 0.1555, 0.5916, 0.5321], ["O", 0.3147, 0.5662, 0.5664], ["O", 0.4521, 0.766, 0.5187], ["O", 0.0699, 0.8545, 0.9537], ["Y", 0.3312, 0.394, 0.5568], ["Zn", 0.5061, 0.8437, 0.7077], ["O", 0.2933, 0.7536, 0.896], ["Zn", 0.4598, 0.7517, 0.8949], ["O", 0.5108, 0.2869, 0.8854], ["O", 0.9115, 0.2013, 0.7393], ["Y", 0.019, 0.5393, 0.9376], ["O", 0.5504, 0.6627, 0.588], ["O", 0.5929, 0.9153, 0.7958], ["Y", 0.0655, 0.0362, 0.9315], ["Zn", 0.416, 0.6484, 0.7477], ["O", 0.5719, 0.6166, 0.7532], ["Y", 0.8077, 0.9121, 0.5305], ["Zn", 0.8741, 0.6217, 0.5053], ["Y", 0.2926, 0.0595, 0.521], ["Y", 0.8009, 0.4113, 0.5481], ["Zn", 0.3576, 0.9614, 0.9153], ["O", 0.1742, 0.6666, 0.823], ["O", 0.7947, 0.3414, 0.8004], ["O", 0.8794, 0.6599, 0.8726], ["O", 0.6088, 0.2224, 0.6863], ["Y", 0.5423, 0.4548, 0.9188], ["O", 0.469, 0.7585, 0.6587], ["O", 0.8867, 0.476, 0.6049], ["O", 0.4212, 0.502, 0.8703], ["Y", 0.6938, 0.7639, 0.7677], ["O", 0.2044, 0.4341, 0.84], ["O", 0.3827, 0.3213, 0.7077], ["O", 0.3804, 0.4084, 0.621], ["Y", 0.2564, 0.3898, 0.6676], ["O", 0.8106, 0.6576, 0.7377], ["O", 0.7126, 0.6404, 0.8173], ["O", 0.7377, 0.6527, 0.6424], ["O", 0.661, 0.8019, 0.704], ["O", 0.8063, 0.7604, 0.4932], ["Y", 0.7402, 0.2639, 0.73], ["O", 0.7982, 0.9484, 0.6508], ["O", 0.6376, 0.1612, 0.772], ["O", 0.5807, 0.0954, 0.8479], ["Y", 0.5615, 0.1272, 0.9111], ["Y", 0.6515, 0.2718, 0.8345], ["O", 0.3037, 0.2397, 0.51], ["O", 0.5021, 0.6548, 0.9388], ["Y", 0.8679, 0.6624, 0.5998], ["Zn", 0.6423, 0.5505, 0.6103], ["O", 0.0788, 0.614, 0.7333], ["O", 0.0011, 0.7498, 0.6395], ["O", 0.9987, 0.905, 0.8763], ["Y", 0.3673, 0.3365, 0.8464], ["O", 0.361, 0.9426, 0.4768], ["Zn", 0.0022, 0.0088, 0.5609], ["Zn", 0.9388, 0.6075, 0.7565], ["O", 0.2159, 0.9844, 0.8897], ["Y", 0.8239, 0.4974, 0.8406], ["Y", 0.1881, 0.0938, 0.8371], ["O", 0.4803, 0.4035, 0.5103], ["Zn", 0.4438, 0.8323, 0.8068], ["O", 0.4894, 0.7166, 0.8387]]}, "structure_after_r2scan": {"lattice_angstrom": [[12.219, 0.0, 0.0], [0.0, 12.219, 0.0], [0.0, 0.0, 33.778]], "sites_fractional": [["In", 0.0011, 0.025, 0.4505], ["In", 0.2596, 0.2236, 0.4452], ["In", 0.0021, 0.4935, 0.4533], ["In", 0.3143, 0.7779, 0.47], ["In", 0.524, 0.9833, 0.4621], ["In", 0.7229, 0.2305, 0.4502], ["In", 0.5048, 0.4942, 0.4589], ["In", 0.7221, 0.7169, 0.4399], ["As", 0.1328, 0.3725, 0.4105], ["As", 0.3925, 0.1068, 0.405], ["As", 0.1159, 0.8604, 0.4192], ["As", 0.3716, 0.6258, 0.4159], ["As", 0.6188, 0.3764, 0.4073], ["As", 0.8686, 0.1335, 0.4052], ["As", 0.6195, 0.873, 0.4042], ["As", 0.8784, 0.6113, 0.4034], ["In", 0.0024, 0.2547, 0.3615], ["In", 0.2446, 0.9954, 0.3653], ["In", 0.9994, 0.7517, 0.3639], ["In", 0.2515, 0.5054, 0.3637], ["In", 0.4967, 0.2481, 0.3615], ["In", 0.7484, 0.9984, 0.3608], ["In", 0.4921, 0.7434, 0.3626], ["In", 0.7462, 0.4945, 0.3606], ["As", 0.125, 0.125, 0.3165], ["As", 0.375, 0.375, 0.3165], ["As", 0.125, 0.625, 0.3165], ["As", 0.375, 0.875, 0.3165], ["As", 0.625, 0.125, 0.3165], ["As", 0.875, 0.375, 0.3165], ["As", 0.625, 0.625, 0.3165], ["As", 0.875, 0.875, 0.3165], ["In", 0.0, 0.0, 0.2713], ["In", 0.25, 0.25, 0.2713], ["In", 0.0, 0.5, 0.2713], ["In", 0.25, 0.75, 0.2713], ["In", 0.5, 0.0, 0.2713], ["In", 0.75, 0.25, 0.2713], ["In", 0.5, 0.5, 0.2713], ["In", 0.75, 0.75, 0.2713], ["As", 0.125, 0.375, 0.2261], ["As", 0.375, 0.125, 0.2261], ["As", 0.125, 0.875, 0.2261], ["As", 0.375, 0.625, 0.2261], ["As", 0.625, 0.375, 0.2261], ["As", 0.875, 0.125, 0.2261], ["As", 0.625, 0.875, 0.2261], ["As", 0.875, 0.625, 0.2261], ["In", 0.0, 0.25, 0.1809], ["In", 0.25, 0.0, 0.1809], ["In", 0.0, 0.75, 0.1809], ["In", 0.25, 0.5, 0.1809], ["In", 0.5, 0.25, 0.1809], ["In", 0.75, 0.0, 0.1809], ["In", 0.5, 0.75, 0.1809], ["In", 0.75, 0.5, 0.1809], ["As", 0.125, 0.125, 0.1356], ["As", 0.375, 0.375, 0.1356], ["As", 0.125, 0.625, 0.1356], ["As", 0.375, 0.875, 0.1356], ["As", 0.625, 0.125, 0.1356], ["As", 0.875, 0.375, 0.1356], ["As", 0.625, 0.625, 0.1356], ["As", 0.875, 0.875, 0.1356], ["In", 0.0017, 0.998, 0.0905], ["In", 0.2586, 0.2427, 0.0908], ["In", 0.9998, 0.4985, 0.0917], ["In", 0.2543, 0.7464, 0.0892], ["In", 0.5093, 0.9928, 0.0869], ["In", 0.7484, 0.2522, 0.0905], ["In", 0.5051, 0.4968, 0.0886], ["In", 0.7386, 0.7609, 0.0872], ["As", 0.1317, 0.3727, 0.0488], ["As", 0.3965, 0.1345, 0.0437], ["As", 0.1363, 0.8825, 0.0463], ["As", 0.3803, 0.6225, 0.0405], ["As", 0.6525, 0.397, 0.0445], ["As", 0.8781, 0.1281, 0.0468], ["As", 0.6255, 0.8802, 0.0302], ["As", 0.8792, 0.6345, 0.0494], ["In", 0.0016, 0.2629, 0.0023], ["In", 0.2739, 0.0031, 0.0012], ["In", 0.0227, 0.7376, 0.0031], ["In", 0.2405, 0.5016, 0.9993], ["In", 0.5404, 0.2606, 0.0021], ["In", 0.7652, 0.0394, 0.9882], ["In", 0.4688, 0.7578, 0.9852], ["In", 0.7967, 0.5222, 0.99], ["O", 0.6561, 0.1654, 0.967], ["O", 0.3814, 0.0696, 0.7354], ["Y", 0.0742, 0.5943, 0.6663], ["Y", 0.1461, 0.8514, 0.8528], ["O", 0.0374, 0.6276, 0.4919], ["Zn", 0.4268, 0.3969, 0.7453], ["O", 0.8349, 0.0479, 0.5759], ["Y", 0.288, 0.2462, 0.9419], ["O", 0.3326, 0.8662, 0.967], ["O", 0.117, 0.0849, 0.548], ["O", 0.1311, 0.1254, 0.4685], ["O", 0.0514, 0.6019, 0.582], ["Y", 0.5301, 0.2253, 0.5198], ["Y", 0.9046, 0.8043, 0.919], ["O", 0.0553, 0.4156, 0.653], ["O", 0.7504, 0.8948, 0.8677], ["O", 0.4581, 0.055, 0.5262], ["Zn", 0.1131, 0.0197, 0.6872], ["Y", 0.0047, 0.2738, 0.6937], ["Y", 0.1489, 0.4894, 0.77], ["O", 0.4901, 0.9002, 0.8941], ["Zn", 0.5989, 0.9339, 0.8556], ["Zn", 0.948, 0.8894, 0.651], ["Zn", 0.0585, 0.7859, 0.4941], ["O", 0.1839, 0.407, 0.951], ["O", 0.6634, 0.3862, 0.6011], ["O", 0.905, 0.0419, 0.5022], ["Zn", 0.2068, 0.767, 0.9448], ["O", 0.1771, 0.1186, 0.9701], ["O", 0.2038, 0.7909, 0.5206], ["O", 0.7573, 0.5801, 0.5479], ["Zn", 0.3356, 0.7089, 0.5532], ["O", 0.241, 0.5509, 0.663], ["Y", 0.168, 0.1134, 0.6089], ["O", 0.0222, 0.1395, 0.8771], ["Y", 0.4644, 0.0758, 0.794], ["O", 0.1467, 0.636, 0.9772], ["Y", 0.2558, 0.2089, 0.7398], ["Zn", 0.4964, 0.9001, 0.5394], ["Zn", 0.4666, 0.0713, 0.5886], ["Y", 0.6191, 0.6976, 0.5317], ["O", 0.108, 0.5983, 0.8898], ["O", 0.5026, 0.3742, 0.7948], ["Zn", 0.7132, 0.0287, 0.7855], ["O", 0.734, 0.7923, 0.5771], ["O", 0.845, 0.2215, 0.6574], ["O", 0.3861, 0.7986, 0.7476], ["O", 0.0581, 0.9593, 0.6144], ["O", 0.8806, 0.4563, 0.4935], ["O", 0.9746, 0.5192, 0.8045], ["Zn", 0.7662, 0.7536, 0.8504], ["O", 0.9713, 0.9587, 0.7018], ["Y", 0.968, 0.0219, 0.7632], ["O", 0.4463, 0.3393, 0.9587], ["Y", 0.2678, 0.6033, 0.858], ["O", 0.9214, 0.406, 0.9776], ["O", 0.1451, 0.3503, 0.7271], ["O", 0.9781, 0.8407, 0.5419], ["O", 0.2347, 0.2517, 0.8797], ["O", 0.7998, 0.9142, 0.7592], ["O", 0.3091, 0.0241, 0.5908], ["O", 0.7429, 0.1979, 0.8856], ["Y", 0.0355, 0.4142, 0.5874], ["O", 0.9287, 0.4121, 0.8905], ["O", 0.9097, 0.6511, 0.9581], ["O", 0.5309, 0.5042, 0.66], ["O", 0.6262, 0.8919, 0.5059], ["Zn", 0.4967, 0.0935, 0.6969], ["Y", 0.5204, 0.3283, 0.6385], ["Zn", 0.9099, 0.2448, 0.7958], ["Zn", 0.7794, 0.906, 0.7044], ["O", 0.8498, 0.0874, 0.8099], ["O", 0.1052, 0.956, 0.8023], ["O", 0.0656, 0.2434, 0.8078], ["O", 0.9376, 0.2838, 0.5523], ["Y", 0.6657, 0.5746, 0.6988], ["Y", 0.3901, 0.5974, 0.6286], ["O", 0.7186, 0.2548, 0.5149], ["O", 0.1777, 0.2897, 0.5917], ["O", 0.3277, 0.5166, 0.761], ["Y", 0.0772, 0.3335, 0.8619], ["O", 0.5886, 0.1389, 0.4657], ["O", 0.704, 0.445, 0.946], ["O", 0.617, 0.615, 0.4734], ["O", 0.5136, 0.9187, 0.5949], ["Y", 0.8571, 0.0522, 0.8722], ["Y", 0.5423, 0.5494, 0.8185], ["O", 0.2363, 0.9235, 0.6836], ["O", 0.8531, 0.9725, 0.9411], ["O", 0.32, 0.1956, 0.8016], ["O", 0.2755, 0.7529, 0.6044], ["Y", 0.6292, 0.8207, 0.6335], ["O", 0.5035, 0.9562, 0.6721], ["Zn", 0.0274, 0.6326, 0.8417], ["Y", 0.8213, 0.3056, 0.9298], ["Y", 0.0904, 0.2412, 0.5187], ["Zn", 0.8397, 0.1618, 0.5354], ["Zn", 0.7877, 0.3718, 0.6406], ["O", 0.4895, 0.2223, 0.584], ["O", 0.3345, 0.9551, 0.81], ["Zn", 0.8167, 0.0868, 0.6308], ["O", 0.9438, 0.1858, 0.9524], ["O", 0.6507, 0.4522, 0.8596], ["O", 0.3985, 0.1034, 0.9355], ["Y", 0.2528, 0.9319, 0.7508], ["O", 0.7435, 0.4078, 0.6954], ["O", 0.1335, 0.4115, 0.5264], ["O", 0.1418, 0.1797, 0.6692], ["Y", 0.1037, 0.7838, 0.5869], ["O", 0.1398, 0.0785, 0.7422], ["Y", 0.358, 0.8885, 0.6374], ["Zn", 0.1408, 0.5733, 0.5321], ["O", 0.2892, 0.5596, 0.5531], ["O", 0.4396, 0.7624, 0.5164], ["O", 0.061, 0.842, 0.9522], ["Y", 0.3151, 0.3841, 0.5519], ["Zn", 0.4938, 0.8296, 0.7071], ["O", 0.2757, 0.7603, 0.8934], ["Zn", 0.4447, 0.7483, 0.893], ["O", 0.5056, 0.2899, 0.8804], ["O", 0.9004, 0.1952, 0.7388], ["Y", 0.0313, 0.5214, 0.9383], ["O", 0.5247, 0.6366, 0.5823], ["O", 0.5782, 0.9072, 0.796], ["Y", 0.056, 0.0379, 0.9307], ["Zn", 0.3987, 0.6452, 0.748], ["O", 0.5569, 0.6165, 0.7533], ["Y", 0.7951, 0.9009, 0.53], ["Zn", 0.8663, 0.6126, 0.5046], ["Y", 0.2784, 0.0393, 0.5188], ["Y", 0.7861, 0.4023, 0.5476], ["Zn", 0.3515, 0.9638, 0.9119], ["O", 0.1587, 0.6951, 0.8163], ["O", 0.7963, 0.3464, 0.8074], ["O", 0.8887, 0.6724, 0.8691], ["O", 0.5917, 0.2034, 0.6793], ["Y", 0.5378, 0.4557, 0.916], ["O", 0.4612, 0.7448, 0.6575], ["O", 0.871, 0.4661, 0.6044], ["O", 0.4174, 0.4973, 0.8673], ["Y", 0.6822, 0.7611, 0.7668], ["O", 0.2052, 0.4393, 0.8313], ["O", 0.3733, 0.3144, 0.7009], ["O", 0.3677, 0.4076, 0.6146], ["Y", 0.2391, 0.3728, 0.6592], ["O", 0.7937, 0.645, 0.7383], ["O", 0.7005, 0.6476, 0.8192], ["O", 0.7187, 0.645, 0.6409], ["O", 0.6514, 0.7948, 0.7033], ["O", 0.8036, 0.7516, 0.4927], ["Y", 0.7279, 0.2424, 0.7186], ["O", 0.7839, 0.9381, 0.6502], ["O", 0.631, 0.1573, 0.769], ["O", 0.5706, 0.0945, 0.8471], ["Y", 0.5554, 0.1414, 0.9101], ["Y", 0.6467, 0.2732, 0.8318], ["O", 0.2887, 0.2247, 0.5095], ["O", 0.4931, 0.6538, 0.9362], ["Y", 0.8497, 0.6545, 0.5985], ["Zn", 0.6231, 0.541, 0.6101], ["O", 0.0532, 0.5888, 0.7276], ["O", 0.9838, 0.7398, 0.6369], ["O", 0.9908, 0.9091, 0.8787], ["Y", 0.3613, 0.3382, 0.8418], ["O", 0.3539, 0.9405, 0.4702], ["Zn", 0.9887, 0.9978, 0.5604], ["Zn", 0.921, 0.5907, 0.757], ["O", 0.2071, 0.995, 0.8887], ["Y", 0.8203, 0.4984, 0.8439], ["Y", 0.1753, 0.1072, 0.8366], ["O", 0.465, 0.3913, 0.5066], ["Zn", 0.4305, 0.829, 0.8064], ["O", 0.4371, 0.6964, 0.8348]]}, "definitions": "The barrier for holes is the channel's valence edge less the insulator's, and that for electrons is the insulator's conduction edge less the channel's. By our own rule, the glass's valence edge passes over one filled level for every 20 anions, which in oxides usually puts it 0.2 to 0.7 eV under the highest, and with nitrogen can put it further. Its conduction edge passes over up to as many empty levels that are spread over fewer than ten atoms.", "run_times": ["r²SCAN and HSE06 on the channel's crystal in our DFT code (8 atoms): 52 s on 16 vCPUs (AMD EPYC).", "melt, quench and vibrations of the glass with PET-MAD, 6 runs (108 atoms): 1,004 to 2,085 s each on 4 vCPUs (AMD EPYC, Intel Xeon).", "r²SCAN relaxation of the glass in our DFT code, 6 runs (108 atoms): 96 to 757 s each on 16 vCPUs (AMD EPYC, Intel Xeon).", "levels of the glass in our DFT code, once with HSE06 and twice with dielectric-dependent PBE0, 6 runs (108 atoms): 250 to 491 s each on 16 vCPUs (AMD EPYC, Intel Xeon).", "melt and quench of the insulator on the channel with PET-MAD, 10 runs (261 atoms): 808 to 1,830 s each on 16 vCPUs (AMD EPYC, Intel Xeon).", "r²SCAN relaxation of the stack in our DFT code, 10 runs (261 atoms): 241 to 1,150 s each on 16 vCPUs (AMD EPYC, Intel Xeon)."]}